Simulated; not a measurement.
{"material": "R-3m YOF(0001) on Fm-3m Cu(111)", "what": "A dielectric film's permittivity, and the inverse capacitance of its ideal interface, calculated in r²SCAN+rVV10", "check_against_measurements": "The interface capacitance from this method failed its check against measurements, so it is only an ideal, abrupt interface's and shouldn't be taken for a real device's. On six measured capacitors it did worse than guessing, being about 60 m²/F too low for two of amorphous Al₂O₃, for which sapphire stood in, and from 7 too low to 9 too high for the others. The permittivities were far better than guessing, but also missed the bars that were set beforehand: the static one through a few crystals with soft modes, and the electronic one narrowly.", "cell": {"method": "Both lattices are from r²SCAN+rVV10 in VASP, and the electrode is strained to fit the film. This is the pair's smallest fit, whose faces needn't be those that would grow. The learned potential PET-MAD, with D3's dispersion, relaxed 32 placings and chose the endings and how the two lie. r²SCAN+rVV10 in our DFT code then relaxed the stack to 0.01 eV/Å, within any symmetry that it nearly had, and with the electrode's last 3 Å held where that potential left it. The DFT runs have no spin. It wasn't searched for unstable modes, and nothing tests whether the two would react.", "film": {"bulk_lattice_lengths_A": [3.786, 3.786, 18.832], "atoms": 72, "thickness_between_outer_atoms_A": 23.7, "plane_at_the_interface_before_relaxing": "3 F"}, "electrode": {"bulk_lattice_lengths_A": [3.569, 3.569, 3.569], "atoms": 35, "thickness_between_outer_atoms_A": 8.3, "plane_at_the_interface_before_relaxing": "7 Cu", "strain_in_the_plane": "−1.8% and −1.8%"}, "shortest_distance_across": "2.59 Å, from the electrode's Cu to the film's F"}, "definitions": "The permittivity is along the film's normal. For a film of thickness t, 1/C per area is t/(ε ε₀) plus this one interface's inverse capacitance, and a capacitor's other interface adds its own. t counts from where the film would begin if all its atoms had the density of its middle, and each Å by which that plane is moved into the film adds 11.29/ε m²/F. A negative value only means that the film acts thinner than t. The added oxide thickness is the same quantity in Å of SiO₂. The electrode's imperfect screening is included. A small part of that, the Fermi level's rise within its bands, was worked out from its levels outside the program. Here t counts from 1.76 Å above the electrode's highest atom. Our DFT code's own output counts t from the input's dielectric_boundary, midway between the two sides, and lacks that small part, so it prints another value.", "with_relaxed_ions": {"method": "r²SCAN+rVV10, on 5×5 k-points with 0.15 eV of Gaussian smearing. A charged sheet over the film draws in 3×10¹² electrons per cm², and the values come from a straight line through the potential's change in the film. The ions relax in its field, at 0 K, with the film free along its normal and in shear but clamped in its plane. Constant forces cancel those that the first relaxation left.", "program": "Our DFT code (PAW, 500 eV)", "known_error": "The permittivity was a median of 4% from measurements at room temperature, on 39 crystals, but four of the five measured above 30 came out 18 to 110% too high. The inverse capacitance failed its check, and in trials on about 40 stacks a thicker film, a tighter relaxation or an electrode's finer k-mesh moved it by up to 0.8 m²/F, but for one that then fell into another structure.", "warnings": ["Some of these results are doubtful; see the notes after them."], "errors_from_the_lines_bend_and_any_leak_alone": {"permittivity": 0.8, "inverse_capacitance_m2_per_F": 1.0}, "static_permittivity": 11.3, "inverse_interface_capacitance_m2_per_F": 0.5, "added_oxide_thickness_A": 0.2, "notes_on_the_results": {"warnings": ["The gate stack's results may be inaccurate because the permittivity varies by 7.4% near the middle of the film. Use a thicker film of one material."]}}, "with_frozen_ions": {"method": "r²SCAN+rVV10, on 5×5 k-points with 0.15 eV of Gaussian smearing. A charged sheet over the film draws in 3×10¹² electrons per cm², and the values come from a straight line through the potential's change in the film. The ions are frozen.", "program": "Our DFT code (PAW, 500 eV)", "known_error": "The permittivity was 5% too high on average, against 36 measured crystals. This inverse capacitance wasn't compared with measurements. A k-mesh twice as fine moved it by up to 0.3 m²/F on ten electrodes. VASP repeated it within 0.5 on five of the six stacks that had a value in both codes.", "warnings": ["Some of these results are doubtful; see the notes after them."], "why_null": "The inverse capacitance's own estimated error is 1.7 m²/F.", "errors_from_the_lines_bend_and_any_leak_alone": {"permittivity": 0.1, "inverse_capacitance_m2_per_F": 2.0}, "electronic_permittivity": 3.11, "inverse_interface_capacitance_m2_per_F": null, "added_oxide_thickness_A": null, "notes_on_the_results": {"warnings": ["The gate stack's results may be inaccurate because the permittivity varies by 3.6% near the middle of the film. Use a thicker film of one material."]}}, "bulk_crystal": {"method": "The dielectric response of the film's bulk crystal in r²SCAN+rVV10, along the film's normal, at 0 K and in a fixed cell", "program": "our DFT code", "known_error": "Against measurements, the electronic value was 5% too high on average (41 crystals). The static one was a median of 5% off (43), but up to 60% too high where a mode is soft, and over three times too high in rutile.", "pressure_at_this_lattice_GPa": 0.0, "static_permittivity": 11.3, "electronic_permittivity": 3.11}, "structure": {"about": "As relaxed above. The first 72 atoms are the film's.", "cell_in_the_plane_A": [[0.0, 6.558], [-5.679, -3.279]], "symbols": "F Y O O Y F F Y O O Y F F Y O O Y F F Y O O Y F F Y O O Y F F Y O O Y F F Y O O Y F F Y O O Y F F Y O O Y F F Y O O Y F F Y O O Y F F Y O O Y F Cu Cu Cu Cu Cu Cu Cu Cu Cu Cu Cu Cu Cu Cu Cu Cu Cu Cu Cu Cu Cu Cu Cu Cu Cu Cu Cu Cu Cu Cu Cu Cu Cu Cu Cu", "positions_A": "-3.77 2.20 40.52; -5.66 3.29 39.46; -1.88 1.10 38.89; -1.88 3.29 37.21; -1.88 1.10 36.64; -3.77 2.20 35.60; -1.88 1.10 34.23; -3.77 2.20 33.19; -3.77 0.01 32.64; -3.77 2.20 30.92; -5.66 3.29 30.36; -1.88 1.10 29.32; -1.88 3.29 27.96; -1.88 1.10 26.91; -3.77 2.20 26.36; -1.88 1.10 24.64; -3.77 2.20 24.09; -3.77 0.01 23.05; -3.77 2.19 21.68; 0.02 0.01 20.63; -1.88 1.10 20.07; -1.88 3.29 18.38; -1.88 1.10 17.82; -3.78 2.18 16.79; -5.66 -1.08 40.52; -1.88 3.29 39.46; -3.77 4.38 38.89; -3.77 0.01 37.21; -3.77 -2.18 36.64; -5.66 -1.08 35.60; -3.77 4.38 34.23; -5.66 -1.08 33.19; -5.66 3.29 32.64; 0.02 2.20 30.92; -1.88 3.29 30.36; -3.77 4.38 29.32; -3.77 0.01 27.96; -3.77 4.38 26.91; -5.66 -1.08 26.36; -3.77 4.38 24.64; -5.66 -1.08 24.09; -5.66 3.29 23.04; -5.66 -1.08 21.68; -1.88 3.29 20.63; -3.77 4.38 20.07; -3.77 0.01 18.39; -3.77 -2.17 17.82; -5.64 -1.08 16.79; -1.88 -1.08 40.52; -3.77 0.01 39.46; -5.66 1.10 38.89; -5.66 -3.27 37.21; 0.02 4.38 36.64; -1.88 5.47 35.60; 0.02 4.38 34.23; -1.88 5.47 33.19; -1.88 3.29 32.64; -1.88 5.47 30.92; -3.77 0.01 30.36; -5.66 1.10 29.32; 0.02 6.57 27.96; -5.66 1.10 26.91; -1.88 5.47 26.36; 0.02 4.38 24.64; -1.88 5.47 24.09; -1.88 3.29 23.04; -1.88 -1.08 21.68; -3.77 0.01 20.64; 0.01 4.38 20.07; -5.66 3.29 18.38; -5.66 1.10 17.82; -1.89 -1.07 16.79; -5.39 1.88 6.00; -5.66 -3.27 8.06; -4.31 2.82 10.13; -5.38 1.88 12.20; -5.66 3.29 14.25; -2.96 2.35 6.00; -3.23 3.76 8.06; -1.88 3.29 10.13; -2.96 2.35 12.19; -3.23 3.76 14.23; -3.77 0.01 6.00; -4.04 1.41 8.06; -2.69 0.94 10.14; -3.77 0.01 12.25; -4.04 1.42 14.33; -0.52 2.82 6.00; -0.80 4.22 8.06; -5.12 0.48 10.14; -0.52 2.82 12.19; -0.79 4.22 14.23; -1.34 0.48 6.00; -1.61 1.88 8.06; -0.26 1.41 10.13; -1.34 0.47 12.20; -1.61 1.88 14.23; -2.15 4.69 6.00; -2.42 -0.46 8.06; -1.06 5.63 10.13; -2.15 4.70 12.19; -2.41 -0.46 14.33; -4.58 -2.33 6.00; -4.85 -0.93 8.06; -3.50 -1.39 10.14; -4.59 -2.32 12.20; -4.86 -0.93 14.33"}, "run_times": ["structure search with the learned potential PET-MAD and D3 (107 atoms): 109 s on 16 vCPUs (Intel Xeon).", "r²SCAN+rVV10 relaxation of the stack in our DFT code (107 atoms): 183 s on 16 vCPUs (AMD EPYC).", "r²SCAN+rVV10 gating of the stack with frozen ions in our DFT code (107 atoms): 373 s on 16 vCPUs (AMD EPYC).", "r²SCAN+rVV10 gating of the stack with relaxed ions in our DFT code (107 atoms): 1,481 s on 16 vCPUs (AMD EPYC).", "r²SCAN+rVV10 dielectric response of the bulk crystal in our DFT code (6 atoms): 47 s on 16 vCPUs (AMD EPYC)."]}